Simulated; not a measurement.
{"formula": "YMgFe", "space_group": "Cmcm", "property": "Bader charges", "method": {"name": "r²SCAN, with Bader's analysis of the density", "program": "our DFT code", "known_error": "In our tests on over 100 crystals, our DFT code's and VASP's mean charges of an element differed by 0.01 e in the median, and by about 0.3 e at most, in perchlorates, where our DFT code's match a calculation with all the electrons."}, "notes": ["A Bader charge is not an oxidation state: in a salt it's usually smaller, and in an alloy it also counts how the atoms share the space.", "Our own script averages the atoms' charges, and gives any maximum of the density on a bond between two like atoms of a non-metal or metalloid to those atoms.", "Electrons between the atoms, as in an electride, count as an atom's unless the density has a maximum there.", "The remaining notes are on the crystal's structure and ground state.", "r²SCAN puts the magnetic metals Cr, Fe and Co too low in energy beside many of their compounds, so one that has been made can seem unstable, most of all where that element is among its competing phases.", "r²SCAN can give a metal moments that are too large, or that the real one lacks, and can choose the wrong order."], "structure": {"cell": {"a": 3.756, "b": 17.789, "c": 4.033}, "sites": [["Y", "4c", 0, 0.0915, 0.25], ["Mg", "4c", 0, 0.296, 0.25], ["Fe", "4c", 0, 0.4631, 0.25]], "relaxed_in": "r²SCAN", "starting_structure": "a calculated one from the Alexandria database"}, "values": {"mean_charges_e": {"Y": 1.4, "Mg": 0.17, "Fe": -1.57}, "mean_basin_volumes_Å3": {"Y": 18.2, "Mg": 22.9, "Fe": 26.2}}, "ground_state": {"method": "r²SCAN", "program": "our DFT code", "energy_above_hull_meV_per_atom": 114, "magnetic_order": "antiferromagnetic"}, "run_times": {"this_property": ["Our DFT code, r²SCAN single point with Bader charges (12 atoms, 320 k-points, spin-polarised): 45 s on 16 vCPUs (AMD EPYC)."]}}